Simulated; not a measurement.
{"formula": "Ba2SrWO6", "space_group": "C2/m", "property": "point defect", "of": {"defect": "O vacancy", "site": ["O", "8j", 0.0404, 0.2749, 0.3233]}, "method": {"name": "r²SCAN supercell at one k-point, searched from several starting structures in PBEsol, corrected for its size, and set against HSE06's band edges", "program": "VASP 6.6.1, with our DFT code for the band edges and the permittivity, and pydefect 0.10.1 for the correction", "known_error": "Seven anion vacancies' levels were 0.6 eV from measured ones on average; formation energies were 0.5 eV off for Schottky and Frenkel pairs, nearly all in halides, and a like calculation of neutral oxygen vacancies was 0.8 eV off."}, "notes": ["In such a compound of W, HSE06's gap may be too wide as well as too narrow, and the levels' depths err with it. The edges' error also passes into the formation energies of charged states, and of those with a shallow or localised carrier.", "The remaining notes are on the crystal's structure and ground state.", "In a wide-gap oxide of Ti, V, Nb, Ta, Mo or W, the gap in r²SCAN is typically 0 to 15% below the measured edge of absorption, by our tests."], "caution": "Some of these results are doubtful; see the notes after them.", "values": {"host_band_gap_eV": 4.3, "stable_charges": [2, 1, 0], "further_charges_may_be_stable": true, "transition_levels": [{"charges": "+2/+1", "above_valence_band_eV": 3.44, "below_conduction_band_eV": 0.86, "kind": "electron localised at the defect"}, {"charges": "+1/0", "above_valence_band_eV": null, "below_conduction_band_eV": null}], "formation_energy_with_fermi_level_at_valence_band_top_eV": {"+2": -5.84, "+1": -2.41, "0": null}, "formation_energy_with_fermi_level_in_mid_gap_eV": -1.55, "growth_for_these_energies": {"favours_the_defect": "most", "chemical_potentials_from_elements_at_0_K_eV": {"O": -4.32}, "in_equilibrium_with": ["elemental W", "solid BaO from the Materials Project", "solid SrO from the Materials Project"]}, "opposite_growth": {"chemical_potentials_from_elements_at_0_K_eV": {"O": -1.1}, "in_equilibrium_with": ["O₂ gas at 1000 K and 1 bar"], "adds_to_formation_energy_eV": 3.22}, "unpaired_electrons": {"+2": 0, "+1": 1}, "capture_of_a_carrier": {"charge_before": 1, "captures": "hole", "zero_phonon_line_eV": 3.43, "relaxation_energy_eV": 0.89, "mean_phonon_energy_meV": 80, "huang_rhys_factor": 11.1, "classical_barrier_to_nonradiative_capture_eV": 1.83, "emission_peak_if_radiative_eV": 2.55, "emission_width_at_300_K_eV": 0.66}}, "structure": {"cell": {"a": 10.444, "b": 6.036, "c": 6.138, "beta": 125.03}, "sites": [["Ba", "4i", 0.2477, 0, 0.7409], ["Sr", "2a", 0, 0, 0], ["W", "2d", 0, 0.5, 0.5], ["O", "4i", 0.2815, 0, 0.2089], ["O", "8j", 0.0404, 0.2749, 0.3233]], "relaxed_in": "r²SCAN", "starting_structure": "a calculated one from the Materials Project"}, "ground_state": {"method": "r²SCAN", "program": "our DFT code", "energy_above_hull_meV_per_atom": 0, "magnetic_order": "none"}, "notes_on_the_results": {"notes": ["Charges from +2 to 0 were calculated, in a supercell of 60 atoms whose images lie 10.4 Å apart. There, at one mean-value k-point, away from Γ, VASP relaxed six defect structures with PBEsol, and then, with r²SCAN, the best at each charge that the defect held. A relaxation stops, often at its first step in the second functional, once it is predicted to gain under 4 meV more in the first or 8 meV in the second, and that gain is counted. One that runs out of steps may have up to 50 meV left. The size correction (after Kumagai and Oba) uses a static permittivity of 19 to 31 by axis. Of two sites it is on the one that is lowest at a charge of +2, by 0.06 eV in PBEsol. Its other charges were started only there, and on another site its levels may differ.", "Aligned by the mean electrostatic potential, HSE06's valence-band top lies 0.72 eV below r²SCAN's, and its conduction-band bottom 0.35 eV above r²SCAN's, whose gap is 3.23 eV with the supercell's settings. These values leave out spin–orbit coupling, which narrows the ground state's gap by 0.02 eV. Unless it is said below, a deep level stays put while those edges move, so its depth changes by that edge's shift.", "At the level (+2/+1) the electron is localised on a single W (one with 5 O neighbours). Its energy is taken from the orbital that it fills, in the distorted cell with that orbital empty, since r²SCAN would spread it out, and moves with the conduction-band bottom from r²SCAN to HSE06. The level (+1/0) isn't given: a further electron may well be held like the one before it, but this method can't show how deeply. It isn't known whether the defect can turn negative.", "At a charge of +2, its nearest W (at first 1.93 Å away) moves about 0.05 Å outwards. At a charge of +1 the defect has the localised electron. 73% of its orbital is on one W, with 6% on one O nearby. The W's 5 bonds to O, of 1.82 to 1.90 Å, change by between −0.01 and +0.08 Å.", "At a charge of 0 it or the atoms near it can rearrange, but the best such structure that was found misses being stable by 0.17 eV where it comes nearest: its nearest W (at first 1.93 Å away) moves by under 0.05 Å on average.", "At a charge of +1 the defect can capture a hole from the valence-band top, which frees 3.43 eV. The atoms then move, by 2.7 amu^½ Å in mass-weighted distance, and give 0.89 eV to phonons, so the emission peaks at 2.55 eV. Of that relaxation, 0.33 eV is the correction for the cell's size, mostly for the ions' polarisation beyond it. The motion and its forces are only those within the cell. By the forces that set off that motion, the phonons' mean energy is 80 meV, and so the Huang–Rhys factor is 11. That makes the band 0.63 eV wide at half its height in the cold, and 0.66 eV at 300 K. The two states' parabolas cross 1.8 eV up, which is the classical barrier to capture without light. Any error in HSE06's gap passes into these energies. Stiff modes rule the phonons' mean energy, so the Huang–Rhys factor is a lower bound. The hole is taken from its band's edge, though by this method it first traps itself in this crystal, by 0.81 eV, which would lower the zero-phonon line by as much. In our tests in GaN, this method's emission peaks were 0.15 to 0.9 eV too low.", "These further numbers aren't settled. By r²SCAN's own states, at +2, +1 and 0, without the trapped one, (+1/0) lies 0.12 eV below the conduction-band bottom.", "By this method an electron also traps itself in the perfect crystal, by 0.21 eV, so no more than the rest of its depth binds it to the defect.", "These numbers aren't settled, and are only for information. With the Fermi level at the valence-band top, the formation energy came out at 1.87 eV or less at a charge of 0. A bound isn't a run's energy, but that of the next charge with a weakly bound carrier added.", "O₂ is taken as no richer than at 1000 K and 1 bar, and all else is at 0 K. With the Fermi level less than 2.92 eV above the valence-band top its energy is below zero, so it would form until it had pushed the Fermi level back."]}, "run_times": {"this_property": ["Our DFT code, r²SCAN single point (10 atoms, 4×4×4 k-mesh): 9 s on 4 vCPUs (AMD EPYC).", "Our DFT code, HSE06 single point with band energies (10 atoms, 3×3×3 k-mesh, bands at 5 k-points): 32 s on 16 vCPUs (AMD EPYC).", "Our DFT code, r²SCAN single point with band energies (10 atoms, 5×5×5 k-mesh, bands at 4 k-points): 13 s on 4 vCPUs (AMD EPYC).", "Our DFT code, r²SCAN DFPT Γ-point phonons, permittivity and Born charges with their ground state (10 atoms, 4×4×4 k-mesh, further k-points of its own for the field's response): 24 s on 16 vCPUs (AMD EPYC).", "pydefect, finite-size charge corrections, 10 runs: 2 to 4 s each on 4 vCPUs (AMD EPYC), summing to 25 s.", "Its runs, timed or not, include those on the perfect crystal, and any on an element, but not those behind its hull of competing phases."]}}